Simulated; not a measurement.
{"formula": "Sn4P3", "space_group": "R-3m", "property": "phonon-limited electrical resistivity", "method": {"name": "Harmonic phonons and their coupling to the electrons by linear response in r²SCAN, without spin–orbit coupling, and then the Boltzmann equation, whose result our own script scales to the converged plasma energy", "program": "dft", "known_error": "In our tests it gave 0.35 to 1.6 times the measured resistivities of 37 compounds, and typically 0.85 times."}, "notes": ["The mesh of phonons stands for a supercell 15 Å wide. The electrons' smearing of 0.4 eV, with which the phonons were calculated, can hide a weak charge-density wave. For the sums over the Fermi surface, the phonons and their coupling were interpolated onto a much denser mesh.", "The resistivity that is given without an axis is the inverse of the conductivity's mean over directions, the mean free path is a mean too, and the plasma energy a root mean square.", "In our tests on 20 superconductors, λ in r²SCAN was typically 1.5 times the value inferred from experiment.", "The remaining notes are on the crystal's structure and ground state.", "r²SCAN puts grey tin, the reference for Sn, about 0.1 eV per atom too far below white tin, the metal (against the real difference in Mehl et al., arXiv:2010.07168). So a metal's formation energy can be about 0.1 eV too high for each Sn atom, as our fit to measured intermetallics also finds, with a wide scatter. That changes its energy above the hull only where elemental Sn is a competing phase."], "caution": "Some of these results are doubtful; see the notes after them.", "structure": {"cell": {"a": 3.987, "c": 35.571}, "sites": [["Sn", "6c", 0, 0, 0.1334], ["Sn", "6c", 0, 0, 0.2898], ["P", "3a", 0, 0, 0], ["P", "6c", 0, 0, 0.4289]], "relaxed_in": "r²SCAN", "starting_structure": "a calculated one from the Materials Project"}, "values": {"resistivity_300K_microohm_cm": 22, "resistivity_by_axis_300K_microohm_cm": {"a": 18, "c": 36}, "resistivity_rise_300K_percent_per_K": 0.37, "resistivity_77K_microohm_cm": 3.3, "resistivity_of_8nm_wire_along_best_of_three_axes_300K_microohm_cm": 34, "current_weighted_mean_free_path_300K_nm": 9.8, "drude_lifetime_300K_fs": 9.9, "electronic_thermal_conductivity_by_wiedemann_franz_300K_W_per_m_K": 34, "plasma_energy_eV": 4.8, "plasma_energy_by_axis_eV": {"a": 5.2, "c": 3.6}, "root_mean_square_fermi_speed_1e6_m_per_s": 0.87, "states_of_both_spins_at_fermi_level_per_eV_per_atom": 0.27, "electron_phonon_coupling_lambda": 0.44, "transport_electron_phonon_coupling": 0.44, "phonon_energy_below_which_half_of_the_transport_coupling_lies_meV": 21, "phonon_energy_below_which_half_of_the_resistivity_at_77K_lies_meV": 11}, "ground_state": {"method": "r²SCAN", "program": "dft", "energy_above_hull_meV_per_atom": 35, "magnetic_order": "none"}, "notes_on_the_results": {"notes": ["In μΩ cm, the resistivity is 1207 times the transport coupling, λ_tr, over the square of the plasma energy in eV, times 0.95 for how fully 300 K excites the phonons, and times 0.97 for the rest: the current favours the states that scatter least, and the bands change within kT of the Fermi level. The rise with temperature and the value at 77 K are by Ziman's formula, which at 77 K lay 10 to 80% above the full Boltzmann equation in our tests.", "The wire is a square one along a, the best of three directions at right angles, whose walls scatter every electron diffusely. Wires in other directions may differ: in our two tests on cubic metals, they gave up to 7% more in NiAl, and about twice as much in ReO₃.", "The mean free path isn't scaled to the converged plasma energy, and its convergence with the mesh for the Fermi surface wasn't checked. With an eighth of the points on the mesh for the Fermi surface, the resistivity comes out 3% lower, and changes by up to 3% along single directions, and the wire's differs by 1%. The full mesh's density of states is within 3% of the converged one. The phonons' own mesh wasn't refined. At q = (0, 0, 1.5) and q = (0.5, 0, 0.5) in the reciprocal axes of the cell that is given, where a distortion would double the primitive cell, the phonons are merely interpolated, so an instability there could be missed."]}, "run_times": {"this_property": ["r²SCAN single point (7 atoms, 100 k-points): 3 s on 4 vCPUs (AMD EPYC).", "r²SCAN relaxation, 2 runs (7 atoms, 4 steps): 6 s (338 k-points) and 10 s (675 k-points) on 16 vCPUs (Intel Xeon).", "r²SCAN DFPT electron–phonon coupling with its ground state, Boltzmann resistivity and Eliashberg equations (7 atoms, 128 k-points, 16-point q-mesh, 3,456-point fine k- and q-mesh): 21 min on 60 vCPUs (Intel Xeon).", "Together these used 21 vCPU-hours."]}}